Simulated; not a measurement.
{"series": "recombinative desorption, as the cover of the other sites changes (reaction: CH₃* + H* → CH₄(g); crystal: Si; face: (001)-2×1; at the two atoms of one dimer (Si–CH₃ and Ge–H))", "what_changes": "the cover of the other sites", "about": "These values are gathered from the members' own records, and the series may have further members that aren't given here. A pair of members is compared in the methods that have both. The methods disagree on it if two put it in opposite orders, each by more than any stated margin, and it's otherwise too close to tell if one is within that margin. Signs are counted likewise. A percentage is null where the mean size is within the margin. Agreement between methods doesn't show that they're right.", "quantities": [{"quantity": "the barrier from the lowest earlier minimum on the surface to the saddle, in eV", "methods_and_checks": [{"for": ["H"], "about": "Plane-wave PAW DFT on slabs in the DFT code, with no zero-point terms. A learned potential proposed the structures, r²SCAN+rVV10 converged them, and any other method is a single point on those. This sort of step missed our check against measurements. Against 6 measured barriers to the desorption of H₂ from Si, Ge and diamond, and of HCl and HBr from Ge, with zero-point terms added and the lowest of our mechanisms for each, r²SCAN+rVV10 was off by 0.33 eV on average (15% of their mean size), and too high in 4. On the same structures the error was 0.34 eV (15%) in HSE06-D3(BJ), 0.43 eV (19%) in rev-vdW-DF2, 0.49 eV (21%) in RPBE. Of 8 differences over 0.3 eV between those cases, r²SCAN+rVV10 had the right sign in 8, and was off by 0.63 eV (39%) on average. Most of the references rest on desorption peaks with an assumed prefactor, and are uncertain by about 15%. The largest misses, on diamond, are each for one mechanism. RPBE has no dispersion term, so can put a state that dispersion binds, as it does a large adsorbed molecule, far too high. The methods' agreement is therefore also counted without it. A value “on a cluster” is a hybrid's on the slab, corrected to the named method on a cluster that is cut from it, and so isn't independent of that hybrid's."}, {"for": ["none"], "about": "Plane-wave PAW DFT on slabs in the DFT code, with no zero-point terms. A learned potential proposed the structures, r²SCAN+rVV10 converged them, and any other method is a single point on those. This sort of step missed our check against measurements. Against 6 measured barriers to the desorption of H₂ from Si, Ge and diamond, and of HCl and HBr from Ge, with zero-point terms added and the lowest of our mechanisms for each, r²SCAN+rVV10 was off by 0.33 eV on average (15% of their mean size), and too high in 4. On the same structures the error was 0.34 eV (15%) in HSE06-D3(BJ), 0.43 eV (19%) in rev-vdW-DF2, 0.49 eV (21%) in RPBE. Of 8 differences over 0.3 eV between those cases, r²SCAN+rVV10 had the right sign in 8, and was off by 0.63 eV (39%) on average. Most of the references rest on desorption peaks with an assumed prefactor, and are uncertain by about 15%. The largest misses, on diamond, are each for one mechanism. RPBE has no dispersion term, so can put a state that dispersion binds, as it does a large adsorbed molecule, far too high. The methods' agreement is therefore also counted without it."}], "members": [{"member": "H", "note": "Its own record lists a doubt.", "r²SCAN+rVV10": 2.56, "CCSD(T) on a cluster": 2.83, "HSE06-D3(BJ)": 2.57, "rev-vdW-DF2": 2.36, "RPBE": 2.39, "ωB97M-V": 2.86}, {"member": "none", "note": "Its own record lists a doubt.", "r²SCAN+rVV10": 2.33, "HSE06-D3(BJ)": 2.34, "rev-vdW-DF2": 2.12, "RPBE": 2.14}], "agreement": {"margin": 0.03, "all methods but CCSD(T) on a cluster and RPBE": {"on_each_member's_sign": {"agree": 2, "disagree": 0}, "on_each_pair's_order": {"agree": 1, "disagree": 0}}, "all methods": {"on_each_member's_sign": {"agree": 2, "disagree": 0}, "on_each_pair's_order": {"agree": 1, "disagree": 0}}, "HSE06-D3(BJ) against r²SCAN+rVV10": {"on_each_member's_sign": {"agree": 2, "disagree": 0}, "on_each_pair's_order": {"agree": 1, "disagree": 0}, "mean_difference": 0.01, "mean_absolute_difference_as_percent_of_the_mean_size": 0.4, "mean_absolute_difference_in_changes_between_members_as_percent_of_their_mean_size": 0.0}, "rev-vdW-DF2 against r²SCAN+rVV10": {"on_each_member's_sign": {"agree": 2, "disagree": 0}, "on_each_pair's_order": {"agree": 1, "disagree": 0}, "mean_difference": -0.205, "mean_absolute_difference_as_percent_of_the_mean_size": 8.4, "mean_absolute_difference_in_changes_between_members_as_percent_of_their_mean_size": 4.3}, "RPBE against r²SCAN+rVV10": {"on_each_member's_sign": {"agree": 2, "disagree": 0}, "on_each_pair's_order": {"agree": 1, "disagree": 0}, "mean_difference": -0.18, "mean_absolute_difference_as_percent_of_the_mean_size": 7.4, "mean_absolute_difference_in_changes_between_members_as_percent_of_their_mean_size": 8.7}}}, {"quantity": "the largest rise on the whole way from the reactants to the products, any desorption included, in eV", "methods_and_checks": [{"for": ["H"], "about": "Plane-wave PAW DFT on slabs in the DFT code, with no zero-point terms. A learned potential proposed the structures, r²SCAN+rVV10 converged them, and any other method is a single point on those. This sort of step missed our check against measurements. Against 6 measured barriers to the desorption of H₂ from Si, Ge and diamond, and of HCl and HBr from Ge, with zero-point terms added and the lowest of our mechanisms for each, r²SCAN+rVV10 was off by 0.33 eV on average (15% of their mean size), and too high in 4. On the same structures the error was 0.34 eV (15%) in HSE06-D3(BJ), 0.43 eV (19%) in rev-vdW-DF2, 0.49 eV (21%) in RPBE. Of 8 differences over 0.3 eV between those cases, r²SCAN+rVV10 had the right sign in 8, and was off by 0.63 eV (39%) on average. Most of the references rest on desorption peaks with an assumed prefactor, and are uncertain by about 15%. The largest misses, on diamond, are each for one mechanism. RPBE has no dispersion term, so can put a state that dispersion binds, as it does a large adsorbed molecule, far too high. The methods' agreement is therefore also counted without it. A value “on a cluster” is a hybrid's on the slab, corrected to the named method on a cluster that is cut from it, and so isn't independent of that hybrid's."}, {"for": ["none"], "about": "Plane-wave PAW DFT on slabs in the DFT code, with no zero-point terms. A learned potential proposed the structures, r²SCAN+rVV10 converged them, and any other method is a single point on those. This sort of step missed our check against measurements. Against 6 measured barriers to the desorption of H₂ from Si, Ge and diamond, and of HCl and HBr from Ge, with zero-point terms added and the lowest of our mechanisms for each, r²SCAN+rVV10 was off by 0.33 eV on average (15% of their mean size), and too high in 4. On the same structures the error was 0.34 eV (15%) in HSE06-D3(BJ), 0.43 eV (19%) in rev-vdW-DF2, 0.49 eV (21%) in RPBE. Of 8 differences over 0.3 eV between those cases, r²SCAN+rVV10 had the right sign in 8, and was off by 0.63 eV (39%) on average. Most of the references rest on desorption peaks with an assumed prefactor, and are uncertain by about 15%. The largest misses, on diamond, are each for one mechanism. RPBE has no dispersion term, so can put a state that dispersion binds, as it does a large adsorbed molecule, far too high. The methods' agreement is therefore also counted without it."}], "members": [{"member": "H", "note": "Its own record lists a doubt.", "r²SCAN+rVV10": 2.56, "CCSD(T) on a cluster": 2.83, "HSE06-D3(BJ)": 2.57, "rev-vdW-DF2": 2.36, "RPBE": 2.39, "ωB97M-V": 2.86}, {"member": "none", "note": "Its own record lists a doubt.", "r²SCAN+rVV10": 2.33, "HSE06-D3(BJ)": 2.34, "rev-vdW-DF2": 2.12, "RPBE": 2.14}], "agreement": {"margin": 0.03, "all methods but CCSD(T) on a cluster and RPBE": {"on_each_member's_sign": {"agree": 2, "disagree": 0}, "on_each_pair's_order": {"agree": 1, "disagree": 0}}, "all methods": {"on_each_member's_sign": {"agree": 2, "disagree": 0}, "on_each_pair's_order": {"agree": 1, "disagree": 0}}, "HSE06-D3(BJ) against r²SCAN+rVV10": {"on_each_member's_sign": {"agree": 2, "disagree": 0}, "on_each_pair's_order": {"agree": 1, "disagree": 0}, "mean_difference": 0.01, "mean_absolute_difference_as_percent_of_the_mean_size": 0.4, "mean_absolute_difference_in_changes_between_members_as_percent_of_their_mean_size": 0.0}, "rev-vdW-DF2 against r²SCAN+rVV10": {"on_each_member's_sign": {"agree": 2, "disagree": 0}, "on_each_pair's_order": {"agree": 1, "disagree": 0}, "mean_difference": -0.205, "mean_absolute_difference_as_percent_of_the_mean_size": 8.4, "mean_absolute_difference_in_changes_between_members_as_percent_of_their_mean_size": 4.3}, "RPBE against r²SCAN+rVV10": {"on_each_member's_sign": {"agree": 2, "disagree": 0}, "on_each_pair's_order": {"agree": 1, "disagree": 0}, "mean_difference": -0.18, "mean_absolute_difference_as_percent_of_the_mean_size": 7.4, "mean_absolute_difference_in_changes_between_members_as_percent_of_their_mean_size": 8.7}}}, {"quantity": "the reaction energy, in eV", "methods_and_checks": [{"for": ["H"], "about": "Plane-wave PAW DFT on slabs in the DFT code, with no zero-point terms. A learned potential proposed the structures, r²SCAN+rVV10 converged them, and any other method is a single point on those. This sort of step missed our check against measurements. Against 6 measured barriers to the desorption of H₂ from Si, Ge and diamond, and of HCl and HBr from Ge, with zero-point terms added and the lowest of our mechanisms for each, r²SCAN+rVV10 was off by 0.33 eV on average (15% of their mean size), and too high in 4. On the same structures the error was 0.34 eV (15%) in HSE06-D3(BJ), 0.43 eV (19%) in rev-vdW-DF2, 0.49 eV (21%) in RPBE. Of 8 differences over 0.3 eV between those cases, r²SCAN+rVV10 had the right sign in 8, and was off by 0.63 eV (39%) on average. Most of the references rest on desorption peaks with an assumed prefactor, and are uncertain by about 15%. The largest misses, on diamond, are each for one mechanism. RPBE has no dispersion term, so can put a state that dispersion binds, as it does a large adsorbed molecule, far too high. The methods' agreement is therefore also counted without it. A value “on a cluster” is a hybrid's on the slab, corrected to the named method on a cluster that is cut from it, and so isn't independent of that hybrid's."}, {"for": ["none"], "about": "Plane-wave PAW DFT on slabs in the DFT code, with no zero-point terms. A learned potential proposed the structures, r²SCAN+rVV10 converged them, and any other method is a single point on those. This sort of step missed our check against measurements. Against 6 measured barriers to the desorption of H₂ from Si, Ge and diamond, and of HCl and HBr from Ge, with zero-point terms added and the lowest of our mechanisms for each, r²SCAN+rVV10 was off by 0.33 eV on average (15% of their mean size), and too high in 4. On the same structures the error was 0.34 eV (15%) in HSE06-D3(BJ), 0.43 eV (19%) in rev-vdW-DF2, 0.49 eV (21%) in RPBE. Of 8 differences over 0.3 eV between those cases, r²SCAN+rVV10 had the right sign in 8, and was off by 0.63 eV (39%) on average. Most of the references rest on desorption peaks with an assumed prefactor, and are uncertain by about 15%. The largest misses, on diamond, are each for one mechanism. RPBE has no dispersion term, so can put a state that dispersion binds, as it does a large adsorbed molecule, far too high. The methods' agreement is therefore also counted without it."}], "members": [{"member": "H", "note": "Its own record lists a doubt.", "r²SCAN+rVV10": 1.62, "CCSD(T) on a cluster": 1.69, "HSE06-D3(BJ)": 1.61, "rev-vdW-DF2": 1.34, "RPBE": 1.0, "ωB97M-V": 1.77}, {"member": "none", "note": "Its own record lists a doubt.", "r²SCAN+rVV10": 1.46, "HSE06-D3(BJ)": 1.43, "rev-vdW-DF2": 1.16, "RPBE": 0.79}], "agreement": {"margin": 0.03, "all methods but CCSD(T) on a cluster and RPBE": {"on_each_member's_sign": {"agree": 2, "disagree": 0}, "on_each_pair's_order": {"agree": 1, "disagree": 0}}, "all methods": {"on_each_member's_sign": {"agree": 2, "disagree": 0}, "on_each_pair's_order": {"agree": 1, "disagree": 0}}, "HSE06-D3(BJ) against r²SCAN+rVV10": {"on_each_member's_sign": {"agree": 2, "disagree": 0}, "on_each_pair's_order": {"agree": 1, "disagree": 0}, "mean_difference": -0.02, "mean_absolute_difference_as_percent_of_the_mean_size": 1.3, "mean_absolute_difference_in_changes_between_members_as_percent_of_their_mean_size": 12.5}, "rev-vdW-DF2 against r²SCAN+rVV10": {"on_each_member's_sign": {"agree": 2, "disagree": 0}, "on_each_pair's_order": {"agree": 1, "disagree": 0}, "mean_difference": -0.29, "mean_absolute_difference_as_percent_of_the_mean_size": 18.8, "mean_absolute_difference_in_changes_between_members_as_percent_of_their_mean_size": 12.5}, "RPBE against r²SCAN+rVV10": {"on_each_member's_sign": {"agree": 2, "disagree": 0}, "on_each_pair's_order": {"agree": 1, "disagree": 0}, "mean_difference": -0.645, "mean_absolute_difference_as_percent_of_the_mean_size": 41.9, "mean_absolute_difference_in_changes_between_members_as_percent_of_their_mean_size": 31.2}}}]}